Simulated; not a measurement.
{"formula": "GaN", "space_group": "P6_3mc", "property": "point defect", "of": {"defect": "In on Ga's site"}, "method": {"name": "DD-RSH-CAM supercell at one k-point, with the atoms relaxed from where r²SCAN left them after a search in PBEsol, and corrected for its size, with r²SCAN's changes of energy in a larger supercell of 140 atoms", "program": "VASP 6.6.1, with our DFT code for the band gap and the permittivities, and pydefect 0.10.1 for the correction", "known_error": "This sort of defect wasn't checked systematically, but donors' levels deeper than 0.1 eV were 0.4 eV from measured ones on average, and anion vacancies' 0.2 eV; those tests had no larger supercell and no relaxation in the hybrid. This method failed a later check on impurities of many sorts, though it would have passed without the cases in Ge. It missed 6 of 24 measured levels, and we allowed at most a fifth. With each missed one put at a band edge, it was off by 19% of the gap on average, and a guess of mid-gap by 28%. That leaves out 82 more, which it hadn't settled or hadn't been run for. Of the 17 in hosts other than Ge it missed 3, and was off by 14%, against that guess's 25%."}, "notes": ["Charges from +2 to −2 were calculated, in a supercell of 72 atoms whose images lie 9.5 Å apart. There, at one mean-value k-point, away from Γ, VASP relaxed 17 defect structures with PBEsol, and then, with r²SCAN, the best at each charge that the defect held. A relaxation stops, often at its first step in the second functional, once it is predicted to gain under 4 meV more in the first or 8 meV in the second, and that gain is counted. One that runs out of steps may have up to 50 meV left. The size correction (after Kumagai and Oba) uses a static permittivity of 9.6 to 10.6 by axis.", "An electron that might trap itself beside it wasn't sought. Only the nearest neighbours are listed, so longer bonds may be left out.", "The remaining notes are on the crystal's structure and ground state.", "The gap in r²SCAN is typically 20 to 30% too narrow, by our tests."], "structure": {"cell": {"a": 3.183, "c": 5.183}, "sites": [["Ga", "2b", "1/3", "2/3", 0], ["N", "2b", "1/3", "2/3", 0.3768]], "relaxed_in": "r²SCAN", "starting_structure": "a calculated one from the Materials Project"}, "values": {"host_band_gap_eV": 3.63, "stable_charges": [0], "transition_levels": []}, "ground_state": {"method": "r²SCAN", "program": "our DFT code", "energy_above_hull_meV_per_atom": 0, "magnetic_order": "none"}, "notes_on_the_results": {"notes": ["VASP then relaxed the perfect cell and two of the defect's structures in DD-RSH-CAM, on the same lattice. The perfect cell's atoms hardly moved. The valence-band top is the perfect cell's highest level, moved by r²SCAN's step from its k-point to the true top, and the gap of 3.6 eV is DD-RSH-CAM's by our DFT code. DD-RSH-CAM's share of exact exchange falls from 100% at short range to 18% at long range, which is the inverse of the crystal's electronic permittivity, and is half way between at 0.3 Å.", "With r²SCAN, VASP also relaxed the states that are stable or nearly so in a larger supercell, of 140 atoms whose images lie 12.2 Å apart, and corrected them likewise. That changed their energies by −0.06 eV at 0. DD-RSH-CAM wasn't run in that cell, and its energies at those charges are given the same changes.", "The defect is neutral at every Fermi level, with no level found in the gap. No positive state was found to be stable in the gap. No negative state was found to be stable in the gap.", "Counting from the valence-band top, the study from r²SCAN's energies, in HSE06's gap of 3.2 eV, has no level in the gap.", "At a charge of 0, it has 4 N at 2.10 Å, where Ga had 4 N at 1.95 Å.", "The defect's own relaxation in DD-RSH-CAM gained 0.03 eV at +2 and 0.00 eV at 0."]}, "run_times": {"this_property": ["Our DFT code, r²SCAN DFPT permittivity and Born charges with their ground state (4 atoms, 486 k-points, 486-point k-mesh for the density and further k-points of its own for the field's response): 12 s on 4 vCPUs (Intel Xeon).", "Our DFT code, RPA@r²SCAN dielectric matrix at one q-point with its ground state (4 atoms, 18 k-points, 408 empty bands, 150 eV screening cutoff): 4 s on 4 vCPUs (AMD EPYC).", "Our DFT code, DD-RSH-CAM single point (4 atoms, 245 k-points): 9 s on 16 vCPUs (AMD EPYC).", "Our DFT code, r²SCAN single point (4 atoms, 245 k-points): 5 s on 4 vCPUs (AMD EPYC).", "Our DFT code, HSE06 single point (4 atoms, 245 k-points): 9 s on 16 vCPUs (AMD EPYC).", "Our DFT code, r²SCAN single point with band energies (4 atoms, 486 k-points, bands at 4 k-points): 3 s on 4 vCPUs (AMD EPYC).", "Our DFT code, r²SCAN DFPT Γ-point phonons, permittivity and Born charges with their ground state (4 atoms, 486 k-points, 486-point k-mesh for the density and further k-points of its own for the field's response): 17 s on 4 vCPUs (AMD EPYC).", "pydefect, finite-size charge corrections, 18 runs: 2 s each on 4 vCPUs (Intel Xeon), summing to 36 s.", "Its runs, timed or not, include those on the perfect crystal, and the semilocal search for the defect's structures."]}}